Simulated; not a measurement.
{"formula": "La6RuIrPt2", "space_group": "R3", "property": "relaxed structure and formation energy", "method": {"name": "r²SCAN", "program": "our DFT code", "known_error": "On alloys and other crystals with few anions or none in our tests, it missed measured formation enthalpies by 0.05 eV per atom and volumes by 1.5% on average. Its competing phases and elements may have used any of our builds. Put on one zero, their energies agreed within 0.13 meV per atom in nine of ten, but about one magnetic run in fifty ended in another state."}, "notes": ["A learned potential took the relaxation's first steps, and DFT finished it. No distortion of lower symmetry was looked for, except any that an order of spins or orbitals brings, so the crystal may be unstable against one.", "The values with spin–orbit coupling rest on a further run, with no atom moved. All the others leave it out. In our tests on six compounds, our DFT code and VASP differed by 0.01 eV per atom on average in the coupling's effect on the formation energy.", "The hull is built from a list of measured and predicted phases of these elements, in the same method. Most of those were relaxed by a learned potential and then loosely by DFT, which in a few left the potential's cell as it was.", "In our tests the cohesive energies of 22 transition metals missed by 0.4 eV per atom on average, and a compound carries its elements' errors in proportion.", "The states at the Fermi level are averaged over about 0.1 eV.", "A label such as La1 counts that element's sites, in the structure's order.", "The formation energy is relative to double hcp La, hcp Ru, fcc Ir and fcc Pt.", "Our list of phases has no other structure of this formula, so none was compared."], "values": {"formation_energy_eV_per_atom": -0.755, "energy_above_hull_meV_per_atom": 55, "cohesive_energy_eV_per_atom": 5.59, "band_gap_eV": 0.0, "states_at_fermi_level_per_eV_per_atom": 0.67, "unenhanced_sommerfeld_coefficient_mJ_per_K2_per_mol_of_atoms": 1.57, "density_g_per_cm3": 8.2, "volume_Å3_per_atom": 30.71, "magnetic_order": "none", "formation_energy_with_spin_orbit_eV_per_atom": -0.726, "band_gap_with_spin_orbit_eV": 0.0, "states_at_fermi_level_with_spin_orbit_per_eV_per_atom": 0.68, "dimensions_of_bonding": 3, "is_polar": true, "nearest_neighbours_Å": {"La–Ru": 2.82, "La–Ir": 2.9, "La–Pt": 2.95}, "neighbours": {"La1": "1 Ir at 2.90 Å, 2 Pt at 2.95 and 2.97 Å and 1 Ru at 2.96 Å", "La2": "1 Ru at 2.82 Å, 1 Ir at 2.95 Å and 2 Pt at 2.98 and 2.99 Å", "Ru": "6 La (3 at 2.82 and 3 at 2.96 Å) [octahedron]", "Ir": "6 La (3 at 2.90 and 3 at 2.95 Å) [octahedron]", "Pt1": "6 La (3 at 2.97 and 3 at 2.98 Å) [octahedron, angles 87 to 95°]", "Pt2": "6 La (3 at 2.95 and 3 at 2.99 Å) [octahedron, angles 87 to 94°]"}, "shortest_distances_of_other_pairs_Å": {"Ir–Pt": 3.52, "Ru–Pt": 3.57}, "lowest_mixture_of_other_formulas": [{"formula": "LaPt", "space_group": "Cmcm", "share_of_atoms": 0.4, "formation_energy_eV_per_atom": -1.273, "structure_is_from": "the Materials Project"}, {"formula": "La2Ir", "space_group": "Pnma", "share_of_atoms": 0.3, "formation_energy_eV_per_atom": -0.685, "structure_is_from": "Alexandria"}, {"formula": "La2Ru", "space_group": "Pnma", "share_of_atoms": 0.3, "formation_energy_eV_per_atom": -0.319, "structure_is_from": "OQMD"}], "energy_above_that_mixture_meV_per_atom": 55}, "structure": {"cell": {"a": 7.264, "c": 20.156}, "sites": [["La", "9b", -0.0026, 0.6508, 0], ["La", "9b", 0.0132, 0.3305, 0.8323], ["Ru", "3a", 0, 0, 0.7556], ["Ir", "3a", 0, 0, 0.2518], ["Pt", "3a", 0, 0, 0.0771], ["Pt", "3a", 0, 0, 0.5782]], "relaxed_in": "r²SCAN", "before_relaxation": {"source": "a calculated one from the Alexandria database", "space_group": "R3", "cell": {"a": 7.275, "c": 20.074}, "sites": [["La", "9b", 0.0026, 0.6581, 0], ["La", "9b", 0.0058, 0.3267, 0.8322], ["Ru", "3a", 0, 0, 0.75], ["Ir", "3a", 0, 0, 0.2491], ["Pt", "3a", 0, 0, 0.0807], ["Pt", "3a", 0, 0, 0.5815]]}}, "notes_on_the_results": {"notes": ["No lower state came from starting with parallel or opposed spins."]}, "run_times": {"relaxation_and_ground_state": ["The learned potential PET-MAD, first guess at the structure, which DFT may not use (10 atoms): 10 s on 4 vCPUs (AMD EPYC).", "Our DFT code, r²SCAN single point, 6 runs (10 atoms): from 21 s (100 k-points, light settings) to 68 s (50 k-points, spin-polarised) on 4 vCPUs (AMD EPYC), summing to 3.9 min.", "Our DFT code, r²SCAN single point, 5 runs: from 17 s (10 atoms, 324 k-points) to 33 s (10 atoms, 100 k-points, spin-polarised, light settings) on 16 vCPUs (AMD EPYC), summing to 2.0 min.", "Our DFT code, r²SCAN relaxation (10 atoms, 5×5×5 k-mesh, 8 steps): 30 s on 16 vCPUs (AMD EPYC).", "Our DFT code, r²SCAN single point with band energies (10 atoms, 196 k-points, bands at 145 k-points): 36 s on 16 vCPUs (AMD EPYC).", "Our DFT code, r²SCAN single point with density of states (10 atoms, 4×4×4 k-mesh, 8×8×8 k-mesh for the density of states): 15 s on 16 vCPUs (AMD EPYC).", "Our DFT code, r²SCAN+SOC single point with density of states (10 atoms, 4×4×4 k-mesh, 8×8×8 k-mesh for the density of states): 53 s on 16 vCPUs (AMD EPYC).", "Together these used 85 vCPU-minutes."]}}